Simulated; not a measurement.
{"formula": "WMoS4", "space_group": "Amm2", "property": "point defect", "of": {"defect": "S on Mo's site"}, "method": {"name": "HSE06 supercell at one k-point, with the atoms held where r²SCAN+rVV10 left them after a search in PBEsol, and corrected for its size", "program": "VASP 6.6.1, with our DFT code for the band gap and the permittivities, and pydefect 0.10.1 for the correction", "known_error": "This sort of defect wasn't checked systematically, but donors' levels deeper than 0.1 eV were 0.3 eV from measured ones on average, and anion vacancies' 0.5 eV."}, "notes": ["Charges from +2 to −2 were calculated, in a supercell of 54 atoms whose images lie 9.5 Å apart. There, at one mean-value k-point, away from Γ, VASP relaxed 16 defect structures with PBEsol, and then, with r²SCAN+rVV10, the best at each charge that the defect held. A relaxation stops, often at its first step in the second functional, once it is predicted to gain under 4 meV more in the first or 8 meV in the second, and that gain is counted. One that runs out of steps may have up to 50 meV left. The size correction (after Kumagai and Oba) uses a static permittivity of 5.3 to 14.0 by axis.", "Only the nearest neighbours are listed, so longer bonds may be left out.", "The remaining notes are on the crystal's structure and ground state.", "The gap in r²SCAN+rVV10 is typically 20 to 30% too narrow, by our tests."], "caution": "Some of these results are doubtful; see the notes after them.", "values": {"host_band_gap_eV": 1.53, "stable_charges": [0, -1, -2], "transition_levels": [{"charges": "0/-1", "above_valence_band_eV": 0.8, "below_conduction_band_eV": 0.73}, {"charges": "-1/-2", "above_valence_band_eV": 1.43, "below_conduction_band_eV": 0.1}]}, "structure": {"cell": {"a": 3.179, "b": 12.642, "c": 5.488}, "sites": [["W", "2a", 0, 0, 0], ["Mo", "2b", 0.5, 0, 0.4978], ["S", "4d", 0, 0.1233, 0.3319], ["S", "4e", 0.5, 0.1231, 0.8329]], "relaxed_in": "r²SCAN+rVV10", "starting_structure": "a calculated one from the Open Quantum Materials Database"}, "ground_state": {"method": "r²SCAN+rVV10", "program": "our DFT code", "energy_above_hull_meV_per_atom": 3, "magnetic_order": "none"}, "notes_on_the_results": {"notes": ["VASP then ran HSE06 on four of the defect's structures and on the perfect cell, with the atoms held. Those are the states that were stable in r²SCAN or might become so, and the hybrid hasn't tested any other charge. The valence-band top is the perfect cell's highest level, moved by r²SCAN's step from its k-point to the true top, and the gap of 1.5 eV is HSE06's by our DFT code. These values leave out spin–orbit coupling, which narrows the ground state's gap by 0.04 eV.", "As the Fermi level rises through the gap, the defect's charge goes from 0 to −1, then −2. (0/−1) lies 0.80 eV above the valence-band top and 0.73 eV below the conduction-band bottom. (−1/−2) lies 1.43 eV above the valence-band top and 0.10 eV below the conduction-band bottom. No positive state was found to be stable in the gap (though the crossing (+1/0) lies only 0.07 eV inside the valence band).", "Counting from the valence-band top, the study from r²SCAN+rVV10's energies, in the same gap, has (0/−1) at 0.81 eV; (−1/−2) at 1.37 eV.", "At a charge of 0, it has 4 S at 2.28 to 2.32 Å, 1 Mo at 2.58 Å and 1 W at 2.61 Å, where Mo had 6 S at 2.41 Å (of which 2 S are now 3.08 to 3.10 Å away), and lies 0.8 Å off the site. At a charge of −1, with one unpaired electron and 64% of the atoms' spin on two Mo, it has 4 S at 2.28 to 2.32 Å and 2 W at 2.60 Å, where Mo had 6 S at 2.41 Å (of which 2 S are now 3.08 Å away), and lies 0.8 Å off the site. At a charge of −2, it has 4 S at 2.26 to 2.34 Å and 2 W at 2.60 Å, where Mo had 6 S at 2.41 Å (of which 2 S are now 3.06 to 3.12 Å away), and lies 0.8 Å off the site.", "That near the conduction-band bottom, and at so high a charge, (−1/−2) may not lie in the gap at all, given the error of the correction for the cell's size.", "The remaining notes are on the crystal's structure and ground state.", "The crystal's relaxation moved far from the starting structure."]}, "run_times": {"this_property": ["Our DFT code, r²SCAN single point, 2 runs (6 atoms): 4 s (105 k-points) and 7 s (324 k-points) on 4 vCPUs (AMD EPYC).", "Our DFT code, r²SCAN single point with band energies, 4 runs (6 atoms): from 5 s (105 k-points, bands at 39 k-points) to 9 s (243 k-points, bands at 4 k-points) on 4 vCPUs (AMD EPYC), summing to 31 s.", "Our DFT code, HSE06 single point with band energies (6 atoms, 150 k-points, bands at 4 k-points): 50 s on 16 vCPUs (AMD EPYC).", "Our DFT code, r²SCAN DFPT Γ-point phonons, permittivity and Born charges with their ground state (6 atoms, 168 k-points, further k-points of its own for the field's response): 18 s on 16 vCPUs (AMD EPYC).", "pydefect, finite-size charge corrections, 19 runs: 2 to 4 s each on 4 vCPUs (AMD EPYC), summing to 54 s.", "Its runs, timed or not, include those on the perfect crystal, and the semilocal search for the defect's structures."]}}